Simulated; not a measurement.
{"formula": "Sc2Rh3Ga2", "space_group": "C2/m", "property": "Bader charges", "method": {"name": "r²SCAN, with Bader's analysis of the density", "program": "our DFT code", "known_error": "In our tests on over 100 crystals, our DFT code's and VASP's mean charges of an element differed by 0.01 e in the median, and by about 0.3 e at most, in perchlorates, where our DFT code's match a calculation with all the electrons."}, "notes": ["A Bader charge is not an oxidation state: in a salt it's usually smaller, and in an alloy it also counts how the atoms share the space.", "Our own script averages the atoms' charges, and gives any maximum of the density on a bond between two like atoms of a non-metal or metalloid to those atoms.", "Electrons between the atoms, as in an electride, count as an atom's unless the density has a maximum there."], "values": {"mean_charges_e": {"Sc": 1.6, "Rh": -1.16, "Ga": 0.14}, "mean_basin_volumes_Å3": {"Sc": 10.2, "Rh": 20.8, "Ga": 14.9}}, "structure": {"cell": {"a": 7.802, "b": 4.475, "c": 7.521, "beta": 121.06}, "sites": [["Sc", "4i", 0.2511, 0, 0.838], ["Rh", "2a", 0, 0, 0], ["Rh", "4i", 0.4722, 0, 0.2767], ["Ga", "4i", 0.1984, 0, 0.3866]], "relaxed_in": "r²SCAN", "starting_structure": "a calculated one from the Alexandria database"}, "ground_state": {"method": "r²SCAN", "program": "our DFT code", "energy_above_hull_meV_per_atom": 94, "magnetic_order": "none"}, "run_times": {"this_property": ["Our DFT code, r²SCAN single point with Bader charges (7 atoms, 768 k-points): 54 s on 4 vCPUs (Intel Xeon)."]}}